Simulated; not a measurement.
{"formula": "ZrSiSe", "space_group": "P4/nmm", "property": "electric field gradients and quadrupole couplings", "method": {"name": "r²SCAN", "program": "dft", "known_error": "In our tests on 74 crystals, 83 quadrupole couplings of various elements lay typically 10% from the measured ones, and within 25% four times in five, though small ones can be far off."}, "notes": ["The gradients are for atoms at rest. Vzz is the tensor's principal value of largest size. A coupling is the size of eQVzz/h, for the isotope's tabulated quadrupole moment Q (Stone, IAEA, INDC(NDS)-0833, 2021)."], "caution": "Some of these results are doubtful; see the notes after them.", "values": {"sites": {"Zr": {"Vzz_1e21_V_per_m2": 2.97, "asymmetry": 0.0, "Vzz_axis": "along c", "isotope": "91Zr", "quadrupole_coupling_size_MHz": 12.7, "highest_NQR_line_MHz": 3.8}, "Si": {"Vzz_1e21_V_per_m2": -5.2, "asymmetry": 0.0}, "Se": {"Vzz_1e21_V_per_m2": -1.78, "asymmetry": 0.0}}}, "structure": {"origin_choice": 2, "cell": {"a": 3.595, "c": 8.783}, "sites": [["Zr", "2c", 0.25, 0.25, 0.2459], ["Si", "2a", 0.75, 0.25, 0], ["Se", "2c", 0.25, 0.25, 0.6328]], "relaxed_in": "r²SCAN", "starting_structure": "a measured one from the Crystallography Open Database"}, "ground_state": {"method": "r²SCAN", "program": "dft", "energy_above_hull_meV_per_atom": 0, "magnetic_order": "none"}, "notes_on_the_results": {"notes": ["At Si and Se, a coarser mesh of k-points may change the gradient by up to a quarter, or by 0.04 × 10²¹ V/m² where it is small."]}, "run_times": {"this_property": ["r²SCAN single point with electric field gradients (6 atoms, 3,468 k-points): 6 s on 16 vCPUs (AMD EPYC).", "r²SCAN single point with electric field gradients (6 atoms, 1,620 k-points): 15 s on 4 vCPUs (Intel Xeon).", "Together these used 2.6 vCPU-minutes."]}}